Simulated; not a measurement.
{"formula": "KNiAs", "space_group": "C2/m", "property": "optical response and colour of a metal", "method": {"name": "r²SCAN+rVV10", "program": "dft", "known_error": "In our tests on 21 metals, its reflectance near 633 nm missed the measured one by 4 percentage points in the median, but by 19 to 28 in copper, TiN and AuAl₂, and in an earlier test by 38 in VN."}, "notes": ["The spectrum is that of independent particles, without local fields or spin–orbit coupling. The free electrons' damping isn't calculated, but taken as 0.1 eV. The transitions between bands are smeared by 0.1 eV, and their lifetimes, which would smooth peaks and dips, are left out.", "The lowest plasmon is taken as the first energy at which ε₁ rises through zero with an ε₂ under 2, or under 5 if that zero is sharp. The strongest peak of energy loss can lie far higher. Over 8 eV ε₁ often grazes zero, so the plasmon can be many eV wide, and another zero could have counted. Its energy hasn't been tested against measurement."], "values": {"unscreened_plasma_energy_of_free_electrons_eV": 2.01, "least_unscreened_plasma_energy_over_polarisations_eV": 1.33, "polarisation_of_plasmon_and_onset": "in the direction in which the crystal conducts best", "lowest_plasmon_eV": 11.92, "interband_onset_eV": null, "reflectance_percent": {"450 nm": 28, "550 nm": 39, "633 nm": 38, "650 nm": 38}, "permittivity_at_633_nm": {"ε1": 0.26, "ε2": 2.9}, "interband_ε2": {"0.5 eV": 18, "0.75 eV": 46, "1 eV": 20, "1.25 eV": 7.9, "1.5 eV": 5.4, "2 eV": 2.7, "3 eV": 4.7, "5 eV": 4.2}, "colour_CIELAB": {"L*": 68, "a*": -6, "b*": 11, "C*": 13}, "sunlight_absorbed_by_an_opaque_piece_percent": 62, "daylight_through_a_10_nm_film_percent": 64, "width_of_hyperbolic_range_eV": 1.6, "absorption_of_a_small_sphere_in_water_um2_per_um3": {"400 to 700 nm": 24, "700 to 1350 nm": 6.2}, "mean_interband_ε2_from_800_to_2500_nm": 21}, "structure": {"cell": {"a": 12.395, "b": 4.061, "c": 6.09, "beta": 106.81}, "sites": [["K", "4i", 0.1022, 0, 0.3062], ["Ni", "4i", 0.2085, 0, 0.888], ["As", "4i", 0.3706, 0, 0.1846]], "relaxed_in": "r²SCAN+rVV10", "starting_structure": "a calculated one from the Alexandria database"}, "ground_state": {"method": "r²SCAN+rVV10", "program": "dft", "energy_above_hull_meV_per_atom": 26, "magnetic_order": "none"}, "notes_on_the_results": {"notes": ["A reflectance is a flat surface's at normal incidence, and the colour is that of its mirror reflection in daylight. They and ε are means over polarisations. The film is free-standing, and the sunlight is AM1.5G. The sphere is far smaller than the wavelength, and a value for a range is a mean over photon energy.", "The crystal is so anisotropic that the film is calculated from the whole tensor of ε, and not from its mean. The film's value is the daylight that passes through flat grains which are much wider than the wavelength, averaged over all their orientations, for unpolarised light that falls face on. A single crystal 10 nm thick would pass 43 to 78%, depending on its orientation. A film whose grains are far smaller than its thickness would pass 61%, by Bruggeman's effective medium. We haven't tested either model of the grains against a measured film, and grains of a size between them can give a value outside both.", "The free electrons' plasma energy is 2.01 eV (2.7 along b, 1.7 perpendicular to the bc plane and 1.3 along c). The plasmon is given for light polarised in the direction in which the crystal conducts best. That polarisation's ε₁ first rises through zero at 0.31 eV, but with an ε₂ of 47 that is too damped to count as a plasmon. The lowest zero that is sharp, or has little loss, is the plasmon at 11.92 eV.", "Up to 8 eV, the mean ε₂ of the transitions between bands has local peaks of 46 at 0.8 eV, 5.2 at 3.6 eV and 4.7 at 5.1 eV. For light polarised in the direction in which the crystal conducts best, the ε₂ of the transitions between bands is already over 1 at 0.3 eV, the lowest energy that is looked at, so no onset is given. A clear window, in which it stays under 1 just above the plasmon, is looked for only where the plasmon lies under 5 eV.", "At 633 nm, by axis, ε is −9.9 + 4.5i along b, 3.7 + 0.56i at 30° from a and 7.0 + 3.6i at 46° from c. Depending on the polarisation, the reflectance runs from 10 to 79%, a contrast of 68 points by the unrounded values.", "Between 0.5 and 5 eV, a small sphere of it in water absorbs with its most prominent peak at 2.49 eV, where its cross-section for each volume is 50 μm² per μm³ and ε is −3.4 + 1.9i for the polarisation that absorbs most. The sphere's plasmon needs ε₁ near −3.5 and a small ε₂.", "From 1.01 eV to 2.61 eV the crystal is hyperbolic: ε₁ is negative for one polarisation and positive for another, and in both larger in size than ε₂. The loss matters least at 2.28 eV, where ε is −5.8 + 2.5i along b and 4.8 + 0.41i at 33° from a. Its lower end is set by the negative ε₁, and just beyond it ε is −51 + 52i along b. Its upper end is set by the negative ε₁, and just beyond it ε is −1.9 + 1.9i along b."]}, "run_times": {"this_property": ["r²SCAN+rVV10 single point with independent-particle optics (6 atoms, 432 k-points, 95 bands, k·p interpolation between the k-points): 1.7 min on 4 vCPUs (Intel Xeon)."]}}